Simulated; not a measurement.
{"formula": "Rb2ThPuSe4", "space_group": "P2/m", "property": "band gap", "method": {"name": "HSE06, without phonons or spin–orbit coupling", "program": "dft", "known_error": "In our tests HSE06 left no gap in two magnets that are measured to have one of about 1 eV or more."}, "notes": ["The calculation keeps the crystal's symmetry, so it could miss a gap that needs orbitals or charges to order, or atoms to pair.", "The remaining notes are on the crystal's structure and ground state.", "A partly filled 5f shell has several states in r²SCAN, and a calculation can end in one that is up to 0.1 eV per atom above the lowest, with another gap and another ranking of the magnetic orders. In our tests, r²SCAN's volumes for metals with moments on plutonium ran from 6% too small to 10% too large.", "The ground state's moments on plutonium are the spins alone, without the orbital moments that spin–orbit coupling brings. The real moments on plutonium, and their order, may be quite different, and in many such metals they vanish.", "DFT can miss strong correlation in the 5f bands of plutonium, so the real states at the Fermi level may be quite different.", "r²SCAN+rVV10 can give a metal moments that are too large, or that the real one lacks, and can choose the wrong order."], "caution": "The crystal's structure or ground state is in some doubt; see the notes after the results.", "structure": {"cell": {"a": 7.492, "b": 4.321, "c": 8.296, "beta": 107.38}, "sites": [["Rb", "1a", 0, 0, 0], ["Rb", "1e", 0.5, 0.5, 0], ["Th", "1f", 0, 0.5, 0.5], ["Pu", "1g", 0.5, 0, 0.5], ["Se", "2m", 0.2299, 0, 0.7044], ["Se", "2n", 0.2578, 0.5, 0.2974]], "relaxed_in": "r²SCAN+rVV10", "starting_structure": "a calculated one from the Alexandria database"}, "values": {"band_gap_eV": 0.0}, "ground_state": {"method": "r²SCAN+rVV10", "program": "dft", "energy_above_hull_meV_per_atom": 24, "band_gap_eV": 0.0, "band_gap_with_spin_orbit_eV": 0.0, "magnetic_order": "antiferromagnetic", "kind_of_order_is_decided_in_this_method": false}, "notes_on_the_results": {"notes": ["The remaining notes are on the crystal's structure and ground state.", "The magnetic order is undecided, since the lowest states are too close to rank with confidence.", "Spin–orbit coupling takes the ground state's density of states at the Fermi level from 0.33 to 0.67 per eV per atom. So large a change may come from a sharp peak, and is then unreliable."]}, "run_times": {"this_property": ["HSE06 single point with band energies, 2 runs (16 atoms, 32 k-points, bands at 10 k-points, spin-polarised): 48 to 56 min each on 32 vCPUs (Intel Xeon).", "PBEsol+U single point, 3 runs (16 atoms, 6 k-points, spin-polarised): 26 to 45 s each on 4 vCPUs (Intel Xeon), summing to 1.8 min.", "PBEsol+U search for the lowest filling of the orbitals (16 atoms, 6 k-points, spin-polarised, light settings): 97 s on 4 vCPUs (Intel Xeon).", "Together these used 56 vCPU-hours."]}}